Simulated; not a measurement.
{"formula": "Hf2Pd6Au", "space_group": "C2/m", "property": "orbital make-up of the electronic states", "method": {"name": "r²SCAN, with Löwdin's projections of the states", "program": "our DFT code", "known_error": "In our tests on 61 crystals, our DFT code and VASP agreed within 0.05 eV on a centre and 1 point on a share nine times in ten, but another choice of orbitals often changes a share by 10 to 60% of itself, and typically moves a centre by 0.1 eV, or by 0.3 for an early metal's d and 0.7 for a metal's p."}, "notes": ["Our DFT code projects the states on free atoms' orbitals, made orthogonal by Löwdin's method, and our own script averages over energy, so counts and shares are approximate.", "A shell's centre is the mean energy of the middle 80% of its filled states, over all its element's atoms, and its marks are the means around their 10% and 90% points. Its count includes its share of the bonds, so a formally empty shell has one too.", "Energies are from the Fermi level, and states are counted down to −12 eV, or −17 for Hf 5d. A shell may have gaps between its marks, so its centre is a mean and needn't be a level. Weight in a distant band can pull a mark far out, and the centre too.", "Densities of states are of both spins, and are converged to about 5%, except beside narrow peaks and in dips. Those at the Fermi level are averaged over about 0.1 eV, so beside a steep edge they take in its tail.", "The rest of the states lies in shells that aren't named, such as most elements' outer s, or in no orbital, as between the atoms. Most metals' empty p shells aren't projected on, so their neighbours' counts and shares take in part of that weight.", "These states are calculated without spin–orbit coupling, which would split Au 5d and Hf 5d."], "values": {"filled_shells": {"Hf 5d": {"electrons_per_atom": 2.8, "centre_eV": -3.15, "lower_mark_eV": -5.8, "upper_mark_eV": -0.4}, "Pd 4d": {"electrons_per_atom": 9.3, "centre_eV": -3.15, "lower_mark_eV": -5.1, "upper_mark_eV": -1.4}, "Au 5d": {"electrons_per_atom": 9.6, "centre_eV": -5.24, "lower_mark_eV": -6.2, "upper_mark_eV": -2.6}}, "states_at_the_fermi_level_per_eV_per_atom": 0.61, "mean_states_per_eV_per_atom_in_ranges_from_the_fermi_level": {"−1.5 to 0 eV": 0.67, "−0.3 to 0 eV": 0.52, "0 to 0.3 eV": 0.56, "0 to 1.5 eV": 0.43}, "shares_at_the_fermi_level_percent": {"Hf 5d": 39, "Pd 4d": 30, "Au 5d": 2, "the rest": 29}, "states_at_the_fermi_level_per_eV_per_atom_of_its_element": {"Hf 5d": 1.06, "Pd 4d": 0.28, "Au 5d": 0.09}}, "structure": {"cell": {"a": 9.018, "b": 4.013, "c": 8.453, "beta": 108.55}, "sites": [["Hf", "4i", 0.3246, 0, 0.7655], ["Pd", "4i", 0.0027, 0, 0.3328], ["Pd", "4i", 0.3346, 0, 0.1095], ["Pd", "4i", 0.3373, 0, 0.4459], ["Au", "2a", 0, 0, 0]], "relaxed_in": "r²SCAN", "starting_structure": "a calculated one from the Alexandria database"}, "ground_state": {"method": "r²SCAN", "program": "our DFT code", "energy_above_hull_meV_per_atom": 94, "magnetic_order": "none"}, "notes_on_the_results": {"notes": ["Within 1.5 eV of the Fermi level the density of states, per eV and atom and averaged over about 0.1 eV, is highest (1.41) at the lower end of that range. Within 1.5 eV of the Fermi level it is lowest (0.30) at +0.90 eV."]}, "run_times": {"this_property": ["Our DFT code, r²SCAN single point with density of states (9 atoms, 500 k-points, 2,592-point k-mesh for the density of states): 71 s on 16 vCPUs (Intel Xeon)."]}}